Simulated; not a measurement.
{"formula": "La4ScSb5", "space_group": "I4/mmm", "property": "orbital make-up of the electronic states", "method": {"name": "r²SCAN+rVV10, with Löwdin's projections of the states", "program": "our DFT code", "known_error": "In our tests on 61 crystals, our DFT code and VASP agreed within 0.05 eV on a centre and 1 point on a share nine times in ten, but another choice of orbitals often changes a share by 10 to 60% of itself, and typically moves a centre by 0.1 eV, or by 0.3 for an early metal's d and 0.7 for a metal's p."}, "notes": ["Our DFT code projects the states on free atoms' orbitals, made orthogonal by Löwdin's method, and our own script averages over energy, so counts and shares are approximate.", "A shell's centre is the mean energy of the middle 80% of its filled states, over all its element's atoms, and its marks are the means around their 10% and 90% points. Its count includes its share of the bonds, so a formally empty shell has one too.", "Energies are from the Fermi level, and states are counted down to −12 eV, or −17 for La 5d, Sc 3d, Sb 5s and Sb 5p. A shell may have gaps between its marks, so its centre is a mean and needn't be a level. Weight in a distant band can pull a mark far out, and the centre too.", "Densities of states are of both spins, and are converged to about 5%, except beside narrow peaks and in dips. Those at the Fermi level are averaged over about 0.1 eV, so beside a steep edge they take in its tail.", "The rest of the states lies in shells that aren't named, such as most elements' outer s, or in no orbital, as between the atoms. Most metals' empty p shells aren't projected on, so their neighbours' counts and shares take in part of that weight.", "The d shells of La and Sc are wide enough to take in part of the neighbours' states, so their weight in the filled states and at the Fermi level can be too high.", "The f shell of La is empty in the free atom, so its count is mixed in from other states, and its weight in the filled states and at the Fermi level depends much on the projection.", "These states are calculated without spin–orbit coupling, which would split Sb 5p."], "structure": {"cell": {"a": 4.555, "c": 31.933}, "sites": [["La", "4e", 0, 0, 0.1979], ["La", "4e", 0, 0, 0.4023], ["Sc", "2a", 0, 0, 0], ["Sb", "2b", 0, 0, 0.5], ["Sb", "4e", 0, 0, 0.0938], ["Sb", "4e", 0, 0, 0.3002]], "relaxed_in": "r²SCAN+rVV10", "starting_structure": "a calculated one from the Alexandria database"}, "values": {"filled_shells": {"La 5d": {"electrons_per_atom": 2.0, "centre_eV": null, "lower_mark_eV": null, "upper_mark_eV": -0.9}, "La 4f": {"electrons_per_atom": 0.2, "centre_eV": -1.25, "lower_mark_eV": -3.9, "upper_mark_eV": -0.5}, "Sc 3d": {"electrons_per_atom": 1.6, "centre_eV": -1.55, "lower_mark_eV": null, "upper_mark_eV": -0.8}, "Sb 5s": {"electrons_per_atom": 1.5, "centre_eV": -8.58, "lower_mark_eV": -9.0, "upper_mark_eV": -8.1}, "Sb 5p": {"electrons_per_atom": 3.8, "centre_eV": -1.78, "lower_mark_eV": -2.9, "upper_mark_eV": -0.9}}, "states_at_the_fermi_level_per_eV_per_atom": 0.1, "mean_states_per_eV_per_atom_in_ranges_from_the_fermi_level": {"−1.5 to 0 eV": 0.73, "−0.3 to 0 eV": 0.099, "0 to 0.3 eV": 0.1, "0 to 1.5 eV": 0.43}, "shares_at_the_fermi_level_percent": {"Sb 5p": 41, "La 5d": 40, "La 4f": 9, "Sc 3d": 7, "the rest": 3}, "states_at_the_fermi_level_per_eV_per_atom_of_its_element": {"La 5d": 0.1, "La 4f": 0.022, "Sc 3d": 0.076, "Sb 5s": 0.0, "Sb 5p": 0.082}}, "ground_state": {"method": "r²SCAN+rVV10", "program": "our DFT code", "energy_above_hull_meV_per_atom": 62, "magnetic_order": "none"}, "notes_on_the_results": {"notes": ["Part of La 5d lies far down, among the s bands, which pull its lower mark down to −7.3 eV, and can pull its centre too, which comes out at −2.21 eV, so neither is given as a value.", "Part of Sc 3d lies far down, among the s bands, which pull its lower mark down to −4.7 eV, so that isn't given as a value.", "Within 1.5 eV of the Fermi level the density of states, per eV and atom and averaged over about 0.1 eV, is highest (1.72) at the lower end of that range. Within 1.5 eV of the Fermi level it is lowest (0.085) at +0.05 eV."]}, "run_times": {"this_property": ["Our DFT code, r²SCAN+rVV10 single point with density of states (10 atoms, 8×8×8 k-mesh, 15×15×15 k-mesh for the density of states): 62 s on 16 vCPUs (AMD EPYC)."]}}